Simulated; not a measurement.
{"formula": "YbMn2Sb2", "space_group": "P-3m1", "property": "altermagnetism and spin splitting", "method": {"name": "r²SCAN+rVV10", "program": "dft", "known_error": "Its classing of a given order agreed with a second analysis for all 137 antiferromagnets in our tests, so it is as sure as the calculated order and structure."}, "notes": ["In the calculated order, spins are opposed in all of the Mn–Mn pairs at 3.13 Å and in none at 4.47 Å. The real crystal's pattern can be another.", "The values leave out spin–orbit coupling.", "The remaining notes are on the crystal's structure and ground state.", "r²SCAN binds trivalent Yb too weakly, by about 0.6 eV for each Yb atom beyond its usual error, and divalent YbCl₂ by 0.4, in our tests against measurement.", "r²SCAN+rVV10 can give a metal moments that are too large, or that the real one lacks, and can choose the wrong order.", "r²SCAN's large moments on Mn made several metals' volumes over 5% too large in our tests."], "caution": "The crystal's structure or ground state is in some doubt; see the notes after the results.", "values": {"is_altermagnet": false, "largest_spin_moment_within_a_sphere_μB": 4.18}, "measured": ["Measured: ordered moment 3.6 μB (for Mn, give or take 0.1, by neutron diffraction).", "Measured: ordered moment 3.6 μB (trigonal CaAl2Si2-type, for Mn, neutron diffraction)."], "structure": {"cell": {"a": 4.474, "c": 7.237}, "sites": [["Yb", "1a", 0, 0, 0], ["Mn", "2d", "1/3", "2/3", 0.3778], ["Sb", "2d", "1/3", "2/3", 0.7521]], "relaxed_in": "r²SCAN+rVV10", "starting_structure": "a measured one from the Crystallography Open Database"}, "ground_state": {"method": "r²SCAN+rVV10", "program": "dft", "energy_above_hull_meV_per_atom": 0, "magnetic_order": "antiferromagnetic"}, "notes_on_the_results": {"notes": ["It isn't an altermagnet, since an inversion takes one spin's atoms to the other's, which makes the two spins' bands the same at every k-point. None of the orders that were searched is one.", "The remaining notes are on the crystal's structure and ground state.", "r²SCAN puts ytterbium's filled 4f states too high, which often closes a gap. In that functional the crystal's electrons nearly fill whole bands, so the real one may well be a semiconductor.", "Spin–orbit coupling takes the ground state's density of states at the Fermi level from 0.15 to 1.45 per eV per atom. So large a change may come from a sharp peak, and is then unreliable."]}}